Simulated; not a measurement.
{"formula": "Ag2HgSiSe2S2", "space_group": "C2", "property": "spin–orbit splittings at the band edges", "method": {"name": "r²SCAN with spin–orbit coupling", "program": "dft", "known_error": "In our tests on 11 semiconductors with no atom heavier than tellurium, r²SCAN's split-off energies were typically 5% under the measured ones (in Carrier and Wei, arXiv:cond-mat/0403409), while its gaps are usually too narrow, and its spin splittings have had only one test against measurement (Sakano et al., arXiv:1205.3005)."}, "notes": ["The bands, and so the gap, were made self-consistent with spin–orbit coupling, with no atom moved.", "Coordinates of k are in the reciprocal axes of the conventional cell.", "The remaining notes are on the crystal's structure and ground state.", "r²SCAN puts Cu's and Ag's filled d levels too high, so such a compound's gap is typically 0.6 to 1.1 eV too narrow, and can close."], "caution": "Some of these results are doubtful; see the notes after them.", "structure": {"cell": {"a": 13.01, "b": 5.686, "c": 5.719, "beta": 115.34}, "sites": [["Ag", "4c", 0.2474, 0, 0.2932], ["Hg", "2a", 0, 0.567, 0], ["Si", "2b", 0, 0.0476, 0.5], ["Se", "4c", 0.1254, 0.8135, 0.8263], ["S", "4c", 0.1044, 0.2489, 0.3724]], "relaxed_in": "r²SCAN", "starting_structure": "a calculated one from the Open Quantum Materials Database"}, "values": {"r²SCAN_gap_without_the_coupling_eV": 0.65, "r²SCAN_gap_with_the_coupling_eV": 0.62, "valence_top_at": "near k = (0.02, 0.44, −0.5)", "conduction_bottom_at": "Γ", "valence_spin_splitting_meV": 44, "conduction_spin_splitting_meV": 0, "conduction_spin_splitting_coefficient_α_eV_Å": 0.09}, "ground_state": {"method": "r²SCAN", "program": "dft", "energy_above_hull_meV_per_atom": 37, "magnetic_order": "none"}, "notes_on_the_results": {"notes": ["r²SCAN's gap with the coupling, 0.62 eV, is well under HSE06's with spin–orbit coupling, 1.24, which can make the spin splittings many times too large.", "Without the coupling, neither edge is a threefold level that lies clear of the other bands, so no split-off energy is given.", "Spins at the valence edge: the band's two branches lie 44 meV apart, with their spins along [0 1 0]. The edge is a valley away from the k-points at which time reversal makes them meet, so it has no linear coefficient. Of such points the band comes nearest to the edge at the zone-boundary point k = (0.5, 0.5, −0.5), 55 meV lower, near which its branches part by 2αk, with α of 0.15 eV Å roughly along [1 2 1], 0.10 roughly along [0 0 1], and next to nothing at right angles to both.", "Spins at the conduction edge: the band's two branches lie within 1 meV of each other. Near Γ they part by 2αk, with a linear coefficient α of 0.09 eV Å across [1 0 2] and next to nothing along it. The spins turn the opposite way to k as k goes round the point, in Dresselhaus's pattern. Their component along any one axis makes up at most 60% of their squared length, with each direction of k weighted by its splitting squared. By the same measure, Rashba's pattern makes up 11%."]}, "run_times": {"this_property": ["r²SCAN+SOC single point with band energies (8 atoms, 75 k-points, with a search for the band edges over many further k-points): 32 s on 16 vCPUs (AMD EPYC)."]}}